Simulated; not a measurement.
{"material": "amorphous Hf₄₇Zr₂₇Mg₁₆La₁₀ oxide", "family": "amorphous high-κ oxides", "design": {"base": "Hf", "second": "La", "second_percent": 10, "third": "Mg", "third_percent": 16, "fourth": "Zr", "fourth_percent": 27, "nitrogen": 0}, "nominal_atomic_percent": {"Hf": 16.85, "La": 3.58, "Mg": 5.73, "O": 64.16, "Zr": 9.68}, "method": "One cell of this glass, which learned potentials quenched from the melt and DFT then relaxed. One cell's values scatter about the glass's. Springs kept the hot anions from pairing. So fast a quench leaves more disorder than a real glass has, and the composition may really crystallise or unmix. VASP then calculated the cells in r²SCAN+rVV10 at one k-point, without spin. A cell counts as relaxed if no force is over 0.15 eV/Å. A learned potential proposes how the ions follow a strain or a field, and directions in which it slides are pinned. That can leave one cell's modulus a fifth too high. The moduli are Voigt's averages, an upper bound. Neighbours are counted within 1.32 times the cation's usual distance to its three nearest anions, and their means are over the cations. The mean bond length averages each kind of bond's median. The formation energy is from the elements' crystals and molecules, whose runs had their own cutoff and k-meshes, with no correction. The electrons' responses are plain r²SCAN's. The spectrum is of independent electrons on a finer mesh, with the empty bands raised by HSE06's shift. Tauc's line is fitted where α is 30,000 to 200,000 per cm, and no gap is given where it ends well below the cells' lowest transitions. The index is at 633 nm, from ε∞ in a finite field, with that spectrum's dispersion.", "check_against_measurements": {"summary": "Against measurements on dense films and bulk glasses of oxides and oxynitrides, this method's mean error, and its root-mean-square error in a change, were: density 1% low and 5% (45 cases); Young's modulus 18% low and 21% (29 cases); index 1% high and 3% (34 cases); dielectric constant κ 3% low and 37% (76 cases); Tauc gap 13% low and 23% (31 cases, and 1 with no value). Over amorphous materials of all sorts, they were 1% high and 2% for 50 bond lengths, and 1% high and 13% for 53 coordination numbers. No formation energy or thermal conductivity was compared.", "properties": {"density": {"bar": "met", "least_change_taken_as_resolved": "12%"}, "Young's modulus": {"bar": "missed, with an error in a change of 21% (23% among films), against a bar of 11% and 64% for predicting no change", "least_change_taken_as_resolved": "26%"}, "refractive index": {"bar": "missed, with an error in a change of 4.1% among films, against a bar of 3.5% and 19% for predicting no change", "least_change_taken_as_resolved": "7%"}, "dielectric constant κ": {"bar": "missed, with an error in a change of 37% (45% among films), against a bar of 15% and 90% for predicting no change", "least_change_taken_as_resolved": "57%"}, "Tauc gap": {"bar": "missed, with an error in a change of 23%, against a bar of 9% and 39% for predicting no change", "least_change_taken_as_resolved": "26%"}, "mean bond length": {"bar": "missed, with an error in a change of 2.7% among films, against a bar of 2% and 22% for predicting no change", "least_change_taken_as_resolved": "4%"}, "mean coordination number": {"bar": "missed, with an error in a change of 13% (15% among films), against a bar of 10% and 69% for predicting no change", "least_change_taken_as_resolved": "17%"}}}, "atoms_in_the_cell": {"Hf": 17, "La": 4, "Mg": 6, "O": 66, "Zr": 10}, "density_g_per_cm3": 7.167, "youngs_modulus_gpa": 129.694, "mean_coordination": 6.297, "mean_bond_length_angstrom": 2.157, "formation_energy_ev_per_atom": -3.605, "bulk_modulus_gpa": 115.181, "shear_modulus_gpa": 49.413, "failures": [], "structure_from_the_learned_potential": {"cubic_cell_side_angstrom": 11.017, "positions_angstrom": {"Hf": [[7.541, 4.454, 3.814], [3.517, 9.221, 9.828], [0.565, 4.587, 7.494], [7.744, 3.479, 0.76], [2.218, 4.475, 4.67], [10.982, 10.917, 4.314], [3.224, 6.81, 7.332], [5.639, 0.305, 7.432], [8.055, 8.692, 9.074], [5.893, 6.313, 9.278], [8.116, 7.705, 3.819], [6.751, 9.409, 1.0], [8.923, 0.952, 9.904], [8.432, 2.256, 6.568], [0.183, 9.705, 8.747], [3.131, 4.105, 9.77], [2.59, 9.78, 6.091]], "La": [[4.624, 7.7, 3.828], [4.833, 0.913, 0.236], [10.595, 8.984, 1.231], [4.575, 3.592, 2.407]], "Mg": [[10.803, 2.868, 2.264], [6.87, 7.38, 6.396], [7.378, 6.509, 0.989], [6.469, 2.938, 9.066], [3.479, 0.975, 4.383], [2.515, 6.258, 1.672]], "O": [[8.597, 9.965, 1.685], [9.963, 3.22, 7.505], [4.162, 7.251, 9.561], [0.501, 2.295, 0.591], [6.655, 4.964, 1.958], [6.725, 6.357, 4.585], [5.807, 3.873, 4.734], [3.114, 7.793, 5.606], [9.106, 10.01, 4.149], [2.506, 10.779, 0.01], [3.159, 2.292, 10.469], [6.59, 7.909, 2.324], [3.311, 2.916, 4.241], [9.853, 7.992, 9.914], [9.05, 5.813, 4.086], [9.951, 5.768, 7.116], [10.09, 1.341, 3.223], [9.933, 0.806, 6.091], [11.01, 7.396, 3.797], [4.163, 0.105, 6.152], [2.033, 5.654, 8.737], [7.634, 6.782, 8.238], [0.929, 10.312, 2.643], [1.536, 8.621, 10.085], [3.269, 4.887, 0.513], [8.546, 3.133, 4.894], [10.614, 10.587, 10.548], [6.804, 9.374, 7.545], [4.675, 10.774, 9.104], [4.946, 4.496, 9.001], [9.323, 4.214, 1.918], [4.724, 9.51, 0.504], [1.596, 0.673, 5.319], [10.628, 5.041, 9.49], [7.498, 1.235, 8.411], [1.303, 5.913, 6.057], [7.653, 10.292, 10.254], [0.82, 4.407, 3.147], [6.795, 7.802, 10.543], [0.649, 6.574, 0.896], [8.539, 3.06, 9.857], [5.282, 6.428, 7.225], [8.589, 1.518, 0.813], [9.357, 9.781, 7.901], [3.337, 9.918, 4.071], [7.419, 5.246, 10.361], [3.423, 5.536, 3.344], [1.607, 10.85, 7.852], [7.304, 3.966, 7.459], [9.017, 7.216, 1.855], [1.043, 3.301, 5.968], [3.053, 8.089, 2.027], [7.162, 0.677, 5.884], [7.129, 2.598, 2.622], [5.981, 2.862, 11.003], [5.21, 2.311, 7.511], [10.658, 1.073, 8.786], [3.297, 8.831, 7.805], [0.551, 9.334, 5.641], [6.317, 0.014, 2.066], [8.866, 7.923, 5.839], [1.555, 2.931, 8.589], [3.453, 4.83, 6.427], [6.767, 8.897, 4.93], [0.581, 7.853, 7.854], [3.699, 0.979, 2.329]], "Zr": [[0.657, 1.591, 7.024], [8.794, 4.887, 8.639], [8.145, 0.745, 2.662], [1.301, 1.34, 10.262], [5.286, 4.11, 6.595], [10.839, 7.369, 5.877], [0.516, 6.803, 9.853], [8.259, 9.996, 6.028], [2.867, 10.089, 2.094], [10.466, 5.853, 2.593]]}}, "structure_relaxed_by_dft": {"cubic_cell_side_angstrom": 10.974, "positions_angstrom": {"Hf": [[7.61, 4.523, 3.817], [3.493, 9.179, 9.823], [0.564, 4.595, 7.381], [7.738, 3.406, 0.788], [2.232, 4.455, 4.634], [10.961, 10.866, 4.29], [3.324, 6.82, 7.379], [5.601, 0.295, 7.433], [8.015, 8.638, 9.034], [5.908, 6.249, 9.215], [8.216, 7.867, 3.691], [6.702, 9.338, 0.987], [8.903, 0.925, 9.873], [8.388, 2.269, 6.547], [0.179, 9.653, 8.698], [3.082, 4.086, 9.691], [2.579, 9.719, 6.066]], "La": [[4.667, 7.652, 3.827], [4.802, 0.903, 0.241], [10.572, 8.905, 1.22], [4.631, 3.562, 2.441]], "Mg": [[10.794, 2.872, 2.284], [6.928, 7.306, 6.302], [7.259, 6.438, 0.972], [6.426, 2.919, 9.051], [3.496, 0.959, 4.394], [2.506, 6.187, 1.677]], "O": [[8.509, 9.669, 1.902], [9.932, 3.232, 7.47], [4.168, 7.211, 9.453], [0.449, 2.324, 0.569], [6.637, 4.893, 1.966], [6.838, 6.399, 4.494], [5.864, 3.952, 4.738], [3.14, 7.739, 5.624], [9.037, 10.09, 4.199], [2.484, 10.725, 0.011], [3.129, 2.278, 10.406], [6.534, 7.83, 2.279], [3.404, 2.902, 4.34], [9.807, 7.961, 9.862], [9.19, 5.827, 4.202], [9.893, 5.768, 7.106], [10.066, 1.34, 3.209], [9.89, 0.812, 6.09], [10.574, 7.721, 3.607], [4.134, 0.093, 6.158], [2.013, 5.678, 8.643], [7.636, 6.744, 8.198], [0.932, 10.279, 2.608], [1.521, 8.566, 10.02], [3.249, 4.87, 0.471], [8.561, 3.156, 4.894], [10.588, 10.552, 10.509], [6.748, 9.337, 7.522], [4.676, 10.705, 9.117], [4.905, 4.466, 8.938], [9.268, 4.19, 2.015], [4.665, 9.45, 0.56], [1.599, 0.667, 5.281], [10.615, 4.981, 9.449], [7.44, 1.21, 8.408], [1.15, 5.859, 5.805], [7.672, 10.207, 10.283], [0.889, 4.442, 3.057], [6.718, 7.753, 10.472], [0.65, 6.565, 0.895], [8.526, 3.013, 9.844], [5.328, 6.361, 7.148], [8.555, 1.431, 0.843], [9.284, 9.813, 7.926], [3.365, 9.865, 4.065], [7.371, 5.18, 10.315], [3.473, 5.503, 3.339], [1.585, 10.807, 7.804], [7.25, 3.93, 7.446], [8.929, 7.023, 1.724], [1.039, 3.272, 5.894], [3.001, 8.028, 2.041], [7.091, 0.731, 5.873], [7.127, 2.559, 2.676], [5.963, 2.846, 0.022], [5.142, 2.284, 7.519], [10.622, 1.106, 8.762], [3.259, 8.833, 7.802], [0.569, 9.269, 5.585], [6.315, 0.038, 1.992], [8.798, 7.968, 5.84], [1.552, 2.959, 8.515], [3.367, 4.855, 6.435], [6.759, 8.933, 4.842], [0.507, 7.821, 7.781], [3.688, 0.996, 2.344]], "Zr": [[0.652, 1.598, 6.992], [8.777, 4.836, 8.611], [8.106, 0.723, 2.729], [1.277, 1.337, 10.224], [5.202, 4.06, 6.565], [10.717, 7.337, 5.794], [0.5, 6.756, 9.799], [8.199, 10.013, 6.046], [2.874, 10.033, 2.101], [10.395, 5.851, 2.571]]}}, "run_times": ["melt and quench on the learned potential PET-MAD-S 1.6 (with VASP's single points, to correct its pressure), 6 runs (98 to 103 atoms): 6,866 to 9,619 s each on 4 vCPUs (AMD EPYC).", "r²SCAN+rVV10 relaxation in VASP, 6 runs (98 to 103 atoms): 405 to 6,585 s each on 16 vCPUs (AMD EPYC, Intel Xeon).", "r²SCAN response to a field in VASP, 4 runs (98 to 103 atoms): 1,677 to 3,798 s each on 16 vCPUs (AMD EPYC, Intel Xeon).", "r²SCAN+rVV10 force constants in VASP, 4 runs (98 to 103 atoms): 494 to 1,616 s each on 16 vCPUs (AMD EPYC, Intel Xeon).", "r²SCAN+rVV10 elastic constants in VASP, 6 runs (98 to 103 atoms): 1,214 to 2,969 s each on 16 vCPUs (AMD EPYC, Intel Xeon).", "HSE06 levels in VASP, 4 runs (98 to 103 atoms): 330 to 475 s each on 16 vCPUs (AMD EPYC, Intel Xeon).", "r²SCAN optical spectrum in VASP, 4 runs (98 to 103 atoms): 862 to 1,128 s each on 16 vCPUs (AMD EPYC, Intel Xeon).", "r²SCAN response to a field in VASP (again, by damped steps, as the Born charges had missed their sum rule) (98 atoms): 1,475 s on 16 vCPUs (Intel Xeon)."]}